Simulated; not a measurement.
{"formula": "MnS", "space_group": "Fm-3m", "property": "the band gap in LAK, TASK, mTASK or HLE17, semilocal stand-ins for a hybrid", "method": {"name": "a meta-GGA made for gaps, starting from the crystal as relaxed in r²SCAN", "program": "VASP 6.6.1", "settings": {"functional": "HLE17"}, "run_in": "HLE17", "in_general": "Each meta-GGA is self-consistent on the ground state's structure and magnetic order, without spin–orbit coupling. Against measured gaps, our mean signed errors for s–p semiconductors and for insulators over 4.5 eV were: TASK +0.1 and −0.5 eV, mTASK +0.4 and +0.5, LAK −0.2 and −2.4, HLE17 −0.3 and −1.7, and r²SCAN −0.6 and −2.5. All were low for oxides with empty d shells, and TASK averaged −0.7 in oxides and fluorides. VASP gives the levels, and our own scripts find the band edges. Any check in GPAW calls Libxc through a wrapper of our own for LAK and HLE17, and makes some of its PAW files afresh.", "caveats": ["HLE17's authors scaled its exchange and correlation empirically, partly to match semiconductors' measured band gaps, and this crystal may have been among those used."]}, "values": {"band_gap_in_HLE17_in_eV": 2.13, "excess_of_the_least_direct_gap_over_the_band_gap_in_HLE17_in_eV": 0.46}, "structure": {"cell": {"a": 5.169}, "sites": [["Mn", "4a", 0, 0, 0], ["S", "4b", 0.5, 0.5, 0.5]], "relaxed_in": "r²SCAN", "starting_structure": "a measured one from the Crystallography Open Database"}, "notes_on_the_results": {"notes": ["Band gap in HLE17, by VASP, on the structure and in the magnetic order that r²SCAN gave: 2.13 eV, indirect. The least direct gap is 2.59 eV. That is in the zone of the magnetic cell, which is twice as large as the crystal's primitive cell and folds its bands.", "Band gap in r²SCAN itself, by our DFT code in the ground state: 1.71 eV, indirect.", "Moments within atomic spheres in HLE17: Mn 4.45 μB (r²SCAN has 4.30)."]}, "run_times": {"this_calculation": ["VASP, HLE17 ground state and band-edge search, including its r²SCAN start (4 atoms, 196 k-points, spin-polarised): 2.0 min on 16 vCPUs (AMD EPYC)."]}}